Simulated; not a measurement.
{"formula": "Rb3Nd2TbS6", "space_group": "C2/m", "property": "orbital make-up of the electronic states", "method": {"name": "r²SCAN+rVV10, with Löwdin's projections of the states", "program": "our DFT code", "known_error": "In our tests on 61 crystals, our DFT code and VASP agreed within 0.05 eV on a centre and 1 point on a share nine times in ten, but another choice of orbitals often changes a share by 10 to 60% of itself, and typically moves a centre by 0.1 eV, or by 0.3 for an early metal's d and 0.7 for a metal's p."}, "notes": ["Our DFT code projects the states on free atoms' orbitals, made orthogonal by Löwdin's method, and our own script averages over energy, so counts and shares are approximate.", "A shell's centre is the mean energy of the middle 80% of its filled states, over all its element's atoms, and its marks are the means around their 10% and 90% points. Its count includes its share of the bonds, so a formally empty shell has one too.", "Energies are from the valence-band top, and states are counted down to −17 eV. A shell may have gaps between its marks, so its centre is a mean and needn't be a level. Weight in a distant band can pull a mark far out, and the centre too.", "The shares of the highest filled and the lowest empty state are means over any states that are degenerate with them. Those within 0.3 eV can differ, since a flatter band nearby can outweigh that state.", "The rest of the states lies in shells that aren't named, such as most elements' outer s, or in no orbital, as between the atoms. Most metals' empty p shells aren't projected on, so their neighbours' counts and shares take in part of that weight.", "The d shells of Nd and Tb are wide enough to take in part of the neighbours' states, so their weight in the filled states can be too high.", "These states are calculated without spin–orbit coupling, which would split Rb 4p.", "The remaining notes are on the crystal's structure and ground state.", "Nd and Tb are calculated as trivalent, with their 4f electrons held in the core, so those moments and levels are left out. Their PAW files are pslibrary's, regenerated with an added f projector that was set by agreement with VASP.", "The gap in r²SCAN+rVV10 is usually too narrow, but the 4f levels that are left out, above all Pr's and Tb's, can really lie inside a wide gap, and make the real one narrower still."], "structure": {"cell": {"a": 7.186, "b": 12.446, "c": 7.992, "beta": 107.45}, "sites": [["Rb", "2a", 0, 0, 0], ["Rb", "4g", 0, 0.3321, 0], ["Nd", "4h", 0, 0.1666, 0.5], ["Tb", "2d", 0, 0.5, 0.5], ["S", "4i", 0.2405, 0, 0.6983], ["S", "8j", 0.229, 0.3371, 0.6982]], "relaxed_in": "r²SCAN+rVV10", "starting_structure": "a calculated one from the Alexandria database"}, "values": {"filled_shells": {"Rb 4p": {"electrons_per_atom": 6.0, "centre_eV": -9.99, "lower_mark_eV": -10.6, "upper_mark_eV": -9.8}, "Nd 5d": {"electrons_per_atom": 1.8, "centre_eV": null, "lower_mark_eV": null, "upper_mark_eV": -1.0}, "Tb 5d": {"electrons_per_atom": 1.8, "centre_eV": null, "lower_mark_eV": null, "upper_mark_eV": -1.0}, "S 3p": {"electrons_per_atom": 4.9, "centre_eV": -1.27, "lower_mark_eV": -2.2, "upper_mark_eV": -0.4}}, "shares_within_0.3_eV_of_the_valence_band_top_percent": {"S 3p": 95, "Nd 5d": 1, "Tb 5d": 1, "the rest": 3}, "shares_within_0.3_eV_of_the_conduction_band_bottom_percent": {"Nd 5d": 53, "Tb 5d": 19, "S 3p": 8, "the rest": 19}, "shares_of_the_highest_filled_state_percent": {"S 3p": 98, "the rest": 2}, "shares_of_the_lowest_empty_state_percent": {"Nd 5d": 53, "Tb 5d": 20, "S 3p": 7, "the rest": 20}}, "ground_state": {"method": "r²SCAN+rVV10", "program": "our DFT code", "energy_above_hull_meV_per_atom": 3, "magnetic_order_without_4f_moments": "none"}, "notes_on_the_results": {"notes": ["Part of Nd 5d lies far down, among the s bands, which pull its lower mark down to −10.7 eV, and can pull its centre too, which comes out at −2.52 eV, so neither is given as a value.", "Part of Tb 5d lies far down, among the s bands, which pull its lower mark down to −10.9 eV, and can pull its centre too, which comes out at −2.60 eV, so neither is given as a value.", "The highest energy at which Rb 4p holds most of the states is −9.50 eV, and the next band begins 6.65 eV above that."]}, "run_times": {"this_property": ["Our DFT code, r²SCAN+rVV10 single point with density of states (12 atoms, 4×4×4 k-mesh, 648-point k-mesh for the density of states): 51 s on 16 vCPUs (Intel Xeon)."]}}